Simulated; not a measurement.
{"formula": "ZnVO(PO4)", "space_group": "C2/c", "property": "electronic permittivity and Born charges", "method": {"name": "HSE06 perturbation theory, with the ions held, on the structure from r²SCAN+U (U = 1 eV on V), in its magnetic order", "program": "dft", "known_error": "In our tests of HSE06 on 15 magnetic insulators, beside four in which it gave no value or didn't finish, the electronic permittivity was typically 6% from the measured one, and no crystal's mean error was much over 10%, except in two compounds of Eu, whose values were 20 and 51% too high."}, "notes": ["The indices and the reflectance, at normal incidence, hold well below the gap and above the vibrations, and the polarisability is by Clausius and Mossotti's relation. A single permittivity is a mean over directions, and the single index and the reflectance follow from the mean electronic permittivity. The principal indices are listed lowest first, and the birefringence is their spread.", "Tensors have x along a and y in the plane of a and b, and a Born tensor is that of the atom at its site's listed position, with a row for each direction of the field. An element's sites are numbered in the structure's order.", "The structure's stability wasn't tested in HSE06.", "The remaining notes are on the crystal's structure and ground state.", "In our tests on oxides, the gap in r²SCAN with a U missed measured ones by 0.5 eV on average, and was about as often too wide as too narrow.", "r²SCAN+U can choose the wrong magnetic order, or give one to a crystal that really has none."], "caution": "Some of these results are doubtful; see the notes after them.", "values": {"electronic_permittivity": 3.39, "refractive_index": 1.84, "principal_refractive_indices": [1.754, 1.833, 1.934], "birefringence": 0.18, "reflectance_below_the_gap": 0.088, "electronic_polarisability_Å3_per_formula_unit": 9.73, "electronic_permittivity_tensor": [[3.22, 0, -0.28], [0, 3.36, 0], [-0.28, 0, 3.59]], "born_charges_e": [{"site": "Zn", "mean": 2.21, "tensor": [[1.83, 0, -0.2], [0, 2.61, 0], [-0.21, 0, 2.18]]}, {"site": "V", "mean": 3.87, "tensor": [[4.0, -0.27, -0.57], [-0.01, 2.9, 0.66], [-0.46, 0.94, 4.71]]}, {"site": "P", "mean": 3.81, "tensor": [[3.61, 0, -0.1], [0, 4.18, 0], [-0.23, 0, 3.63]]}, {"site": "O1", "mean": -2.31, "tensor": [[-1.83, 0, 1.21], [0, -1.62, 0], [1.21, 0, -3.48]]}, {"site": "O2", "mean": -1.84, "tensor": [[-1.41, 0.35, 0.57], [0.39, -2.1, -0.69], [0.57, -0.61, -2.02]]}, {"site": "O3", "mean": -1.94, "tensor": [[-2.4, -0.38, -0.75], [-0.41, -1.94, -0.27], [-0.73, -0.3, -1.5]]}]}, "structure": {"cell": {"a": 7.268, "b": 8.1, "c": 7.074, "beta": 118.06}, "sites": [["Zn", "4e", 0, 0.3139, 0.25], ["V", "4a", 0, 0, 0], ["P", "4e", 0, 0.6428, 0.25], ["O", "4e", 0, 0.0865, 0.25], ["O", "8f", 0.0209, 0.2521, 0.5819], ["O", "8f", 0.1831, 0.4841, 0.8541]], "relaxed_in": "r²SCAN+U (U = 1 eV on V)", "starting_structure": "a calculated one from the Materials Project"}, "ground_state": {"method": "r²SCAN+U", "program": "dft", "energy_above_hull_meV_per_atom": 24, "magnetic_order": "antiferromagnetic"}, "notes_on_the_results": {"notes": ["Where the gap without exact exchange is narrow or closed, as it is here, HSE06's electronic permittivity can be far off."]}, "run_times": {"this_property": ["HSE06 single point (32 atoms, 3×3×3 k-mesh, spin-polarised): 8.2 min on 16 vCPUs (Intel Xeon).", "HSE06 DFPT permittivity and Born charges with their ground state (32 atoms, 3×3×3 k-mesh, further k-points of its own for the field's response, spin-polarised): 14 min on 32 vCPUs (Intel Xeon).", "Together these used 9.5 vCPU-hours."]}}